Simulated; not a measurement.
{"material": "amorphous P₂Si₂O₉ on Ge", "family": "amorphous insulators on silicon, germanium and other cubic channels", "design": {"channel": "Ge", "host": "Si", "guest": "P", "share": 0.5, "nitrogen": 0}, "what": "band alignment of amorphous P₂Si₂O₉ and Ge(001), as the mean of 10 stacks", "method": "A stack is periodic, with two abrupt interfaces on Ge(001), and has no native oxide, interlayer, hydrogen or fixed charge. The insulator has just enough extra anions to take the electrons of the faces' cut bonds. The insulator was melted and quenched between the faces by the learned potential PET-MAD, with every mass set to 25 u, under restraints that keep the channel whole, its back bonds free of anions, the anions apart and the film unpolarised. Then r²SCAN relaxed it for up to about eight steps at one k-point, with the channel's inner planes held, and lined up the two sides by the potentials at their atoms. The insulator's edges are medians over 6 cells of the glass alone, which PET-MAD quenched and r²SCAN relaxed. They are from PBE0 with 1/ε∞ of exact exchange, in one snapshot of PET-MAD's zero-point and 300 K vibrations. The channel's edges are HSE06's at r²SCAN's lattice, with the valence edge raised as spin–orbit coupling raises r²SCAN's. The code is our DFT code, but for the channel's lattice and spin–orbit shift and the glass's ε∞, which are VASP's. The optical permittivity is from r²SCAN in VASP.", "check_against_measurements": {"summary": "This method failed its check, against internal photoemission from one group on 12 channels and photoemission from seven groups on silicon. Between channels, a change in the insulator's conduction edge over the channel's valence edge was 0.68 eV off (root mean square), where 0.5 was allowed and predicting no change gives 0.70. A change of insulator was 0.69 eV off for electrons, against 0.64, and 0.87 for holes, against 0.92. Without silica, both were about twice as far off as predicting no change. Against internal photoemission, the conduction edges of insulators other than silica lay 0.5 eV too low on silicon, on average, and 0.5 eV too high on germanium. Barriers for holes were 0.7 eV too high on average, and Al₂O₃'s and HfO₂'s on silicon 0.9 to 2.3 eV too high. Nine of the alloy channels weren't compared, SiGe among them. The channel's gap, which the barrier for electrons subtracts, is unchecked, as are the density, the permittivity and the bonds.", "properties": {}}, "caveats": ["The potential feels no long-range field, and it sets where the ions near the interface end up, and so the interface's dipole. Melting eight pairs again in r²SCAN moved their mean barriers by up to 0.7 eV, and the standard errors leave that out.", "A stack has a gap if r²SCAN gives it over 0.3 eV at its one k-point. The others are averaged in, and the mean is unsound if they are the majority.", "By our own rule, a cell is partly crystallised if its cations' strongest Bragg peak is over half a perfect crystal's. Glassy ones have 0.15 to 0.4 of it, and some lie between.", "The hybrid's gaps of these glasses can miss those of real films by about 2 eV either way. Silica's is 9.9 eV against a measured 8.9 (Afanas'ev and Stesmans, 2000)."], "percent_of_stacks_with_a_gap": 70.0, "channel_gap_ev": 0.618, "values": {"electron_barrier_ev": 4.149, "hole_barrier_ev": 4.437, "insulator_gap_ev": 9.203, "density_g_cm3": 2.057, "optical_permittivity": 2.039}, "standard_errors_of_sampling": {"electron_barrier_ev": 0.35, "hole_barrier_ev": 0.377, "insulator_gap_ev": 0.155, "density_g_cm3": 0.054, "optical_permittivity": 0.03}, "standard_deviation_between_stacks_ev": 1.1, "with_the_glass_edges_from": {"r2scan": {"electron_barrier_ev": 2.992, "hole_barrier_ev": 1.71}, "hse06": {"electron_barrier_ev": 3.215, "hole_barrier_ev": 2.582}, "dielectric_dependent_pbe0_at_rest": {"electron_barrier_ev": 4.478, "hole_barrier_ev": 4.698}}, "partly_crystallised_but_counted_with_the_rest": {"stacks": "0 of 10", "cells_of_the_glass": "0 of 6"}, "definitions": "The barrier for holes is the channel's valence edge less the insulator's, and that for electrons is the insulator's conduction edge less the channel's. By our own rule, the glass's valence edge passes over one filled level for every 20 anions, which in oxides usually puts it 0.2 to 0.7 eV under the highest, and with nitrogen can put it further. Its conduction edge passes over up to as many empty levels that are spread over fewer than ten atoms.", "run_times": ["r²SCAN and HSE06 on the channel's crystal in our DFT code (8 atoms): 44 s on 16 vCPUs (Intel Xeon).", "melt, quench and vibrations of the glass with PET-MAD, 6 runs (117 atoms): 1,514 to 3,008 s each on 4 vCPUs (AMD EPYC, Intel Xeon).", "r²SCAN relaxation of the glass in our DFT code, 6 runs (117 atoms): 183 to 1,057 s each on 16 vCPUs (AMD EPYC).", "levels of the glass in our DFT code, once with HSE06 and twice with dielectric-dependent PBE0, 6 runs (117 atoms): 254 to 480 s each on 16 vCPUs (AMD EPYC).", "melt and quench of the insulator on the channel with PET-MAD, 10 runs (247 atoms): 1,294 to 3,708 s each on 16 vCPUs (AMD EPYC).", "r²SCAN relaxation of the stack in our DFT code, 10 runs (247 atoms): 324 to 929 s each on 16 vCPUs (AMD EPYC, Intel Xeon)."]}